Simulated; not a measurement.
{"formula": "TaB2", "space_group": "P6/mmm", "property": "the elastic constants, and the bulk, shear and Young's moduli", "method": {"name": "small strains, starting from the crystal as relaxed in r²SCAN", "program": "our DFT code", "run_in": "r²SCAN", "as_run": ["Our DFT code strained the relaxed crystal, in r²SCAN."], "in_general": "The cell is strained slightly along each independent direction, its atoms are relaxed, and the elastic constants are read from the stresses, in the ground state's own method and magnetic order. The moduli are Hill's means for a dense polycrystal at 0 K. They say how a perfect crystal gives at first, and nothing of when it yields or breaks. Our DFT code, VASP or ABINIT gives the forces and stresses, and our own scripts fit the constants to them. Outside our DFT code they also relax the atoms, and they correct VASP's stress for its cutoff."}, "notes": ["Our DFT code strained the relaxed crystal, in r²SCAN."], "values": {"bulk_modulus_in_GPa": 317, "shear_modulus_in_GPa": 206, "Young's_modulus_in_GPa": 507}, "structure": {"cell": {"a": 3.09, "c": 3.306}, "sites": [["Ta", "1a", 0, 0, 0], ["B", "2d", "1/3", "2/3", 0.5]], "relaxed_in": "r²SCAN", "starting_structure": "a measured one from the Crystallography Open Database"}, "notes_on_the_results": {"notes": ["Elastic constants in GPa (atoms relaxed under strains of about 2%, x along a and y in the plane of a and b): C₁₁ = 624, C₁₂ = 147, C₁₃ = 218, C₃₃ = 455, C₄₄ = 220.", "A polycrystal, by Hill's mean: bulk modulus 317 GPa, shear modulus 206 GPa, Young's modulus 507 GPa, Poisson's ratio 0.23."]}, "run_times": {"this_calculation": ["Our DFT code, r²SCAN relaxation in a fixed cell for the elastic constants, 4 runs (3 atoms, 12,672 k-points): from 2 s (1 step) to 67 s (3 steps) on 16 vCPUs (Intel Xeon), summing to 93 s."]}}